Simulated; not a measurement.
{"what": "Modifying a surface, as before an etch: N replaced by 2 O, on bare HfN(100)", "coverage": "2 exchanges in the cell, which is 2.5 per nm², or 1/4 for each (1×1) cell of the unreconstructed face", "series": "The coverage changes, through 1, 2, 4, 6 and 8 in the cell.", "method": "Plane-wave PAW DFT in our DFT code, with a smooth cutoff centred on 570 eV, a shifted 4×4 mesh, a dipole correction, and Gaussian smearing of 0.2 eV, extrapolated to zero. Slabs and gases were relaxed in r²SCAN+rVV10. RPBE and rev-vdW-DF2 are single points on the r²SCAN+rVV10 structures and lattice, and of those only rev-vdW-DF2 has dispersion. The cell keeps the untreated lattice, so a modified layer can be strained. Energies have no zero-point, thermal or spin–orbit terms, and none is a barrier. Each slab's energy had a search for lower electronic states, spin-polarised ones included. Each gas is the lowest of a few shapes, in each functional's own lowest spin, which needn't be the measured ground state.", "starting_surface": "Hf₃₂N₃₂, over 81.5 Å². The slab was cut from the bulk crystal, with 4 atomic layers. The lowest 2 are held at the bulk's places.", "search": "Basin hopping with short anneals, on the learned potentials PET-MAD-XS and PET-MAD-S (1.6), which have no spin, tried 5,996 structures, with the added atoms on the surface, in its bonds and beneath it. From the lowest, 400 more were tried on another learned potential. The lowest structures on like materials were also tried here, first on a learned potential. The surface's own atoms could move, but none was added or lost beyond the exchange, which fixes only the net composition. A structure didn't count if a molecule had come off, if two like added atoms had bonded, if one lay among the held atoms, or if it stood over 6 Å above the starting top. DFT calculated 20 of them and relaxed 7, with PET-MAD-S choosing the optimiser's steps. DFT ranked them without spin, apart from the few that had a search for lower states, and then tried 15 of the others again with spin. The lowest in this cell needn't be the real surface's form, nor one that it can reach.", "known_errors": "This surface's values haven't been checked against measurements. On elemental metals, r²SCAN+rVV10 overbound 14 measured adatoms by a mean 12% of their bonds (0.41 eV), and RPBE erred by 5%. Against nine measured enthalpies of reactions among main-group gases, the bare electronic energies were off by a mean 2% (0.16 eV) in r²SCAN+rVV10, 8% in RPBE, 5% in rev-vdW-DF2 and 2% in HSE06. Against four of tungsten's fluorides, which also lack spin–orbit coupling, r²SCAN+rVV10 overbound by a mean 7% (0.9 eV). Removal energies haven't been checked against measurements, and aren't etch rates. They can jump by several eV between coverages, with how well the hole heals. Of about 1,600 whose remaining atoms another calculation also reached, a fifth were over 10% lower with the rest in its lowest known form. RPBE's removal energies can be far below the others'. In one test each on Si, TiN and HfO₂, relaxing the slabs in RPBE at its own volume raised them by 1, 5 and 19% (up to 0.65 eV), which closed under a fifth of that difference. A second search, twice as hard and from another seed, ended over 0.05 eV a cell above or below the first in 3 of 78 plain overlayers, and in 33 of 76 rebuilt layers. Those 33 differed by a median 3% of the mean reaction energy (0.04 eV), and four by over 10%. On the same structures and one k-point, VASP differed from our DFT code by a mean 0.7% in both 173 reaction energies (0.01 eV) and 100 removal energies (0.03 eV). Lower structures can still have been missed. A rebuilt layer's shift of levels depends on the structure that its search ended in, which all the methods share. In 76 such layers a second search moved it by a mean 22% (0.24 eV) in r²SCAN+rVV10, and by up to 2 eV, with a change of sign. It moved 78 plain overlayers' shifts by a mean 4%, and seven of those by 0.05 to 0.5 eV.", "doubts": ["Some of these results are doubtful; see the notes after them."], "lowest_structure_in_r²SCAN+rVV10": "Back bonds broken in the cell, besides those of the atoms that were exchanged: 2. Added atoms that lie beneath a neighbour: 0. Atoms other than H, N, O, S and halogens that lie over 1.2 Å from the starting places that they best match: 1 Hf (up to 3.3 Å; 1 lifted by over 1.5 Å, and at most 2.2).", "reaction_energies_eV (negative is downhill)": [{"reaction": "N(surface) + 2 H₂O(g) → 2 O(surface) + NH₃(g) + 1/2 H₂(g)", "mean_from_the_starting_surface": {"r²SCAN+rVV10": -2.29, "RPBE": -1.92, "rev-vdW-DF2": -1.89}, "methods_on_its_sign": "they agree", "mean_from_1_to_2_in_the_cell": {"r²SCAN+rVV10": -2.63, "RPBE": -2.55, "rev-vdW-DF2": -2.14}}, {"reaction": "N(surface) + O₂(g) → 2 O(surface) + 1/2 N₂(g)", "mean_from_the_starting_surface": {"r²SCAN+rVV10": -6.26, "RPBE": -5.84, "rev-vdW-DF2": -5.9}, "methods_on_its_sign": "they agree"}], "taking_off_an_atom": {"about": "The energy to take one atom of the surface into the gas, alone or with ligands from within 5 Å. PET-MAD-S ranked up to 12 unlike atoms that have enough within that reach, mostly with only their own and the nearest others, and DFT relaxed what the easiest of those left behind. That had no further search, so each value is an upper bound on its reaction's energy in this cell. A lone atom was taken from a modified site. Bonds and moves are net changes, since a like atom can drop into the hole. Only these products were tried.", "from_this_surface": [{"leaves_as": "Hf(g)", "its_unpaired_electrons_in_r²SCAN+rVV10": 2, "energy_eV": {"r²SCAN+rVV10": 7.13, "RPBE": 6.03, "rev-vdW-DF2": 7.16}, "methods_on_the_sign": "they agree", "bonds_cut": {"Hf–N": 3, "Hf–O": 1}, "atoms_tried": 6, "largest_move_of_the_rest_Å": 0.3, "doubts": ["Some of these results are doubtful; see the notes after them."], "notes_on_the_results": {"doubts": ["It's magnetic in r²SCAN+rVV10 (0.9 μB over all atoms) but hardly or not at all in RPBE, so that may be r²SCAN's known excess of magnetism."]}}, {"leaves_as": "HfO₂(g)", "its_unpaired_electrons_in_r²SCAN+rVV10": 0, "energy_eV": {"r²SCAN+rVV10": 8.8, "RPBE": 6.88, "rev-vdW-DF2": 7.95}, "methods_on_the_sign": "they agree", "bonds_cut": {"Hf–N": 1, "Hf–O": 3}, "net_bonds_gained_by_the_rest": {"Hf–O": 1}, "its_ligands": "It had 2 of its 2 ligands already.", "atoms_tried": 8, "largest_move_of_the_rest_Å": 1.59, "with_the_rest_in_its_lowest_known_form": {"about": "Another calculation reached a lower structure of the remaining atoms, by taking Hf off the surface with N replaced by O (2 in the cell). Getting there from this one may take several hops, which weren't calculated.", "energy_eV": {"r²SCAN+rVV10": 8.1, "RPBE": 6.43, "rev-vdW-DF2": 7.16}}}, {"leaves_as": "NO(g)", "its_unpaired_electrons_in_r²SCAN+rVV10": 1, "energy_eV": {"r²SCAN+rVV10": 10.9, "RPBE": 9.07, "rev-vdW-DF2": 10.14}, "methods_on_the_sign": "they agree", "bonds_cut": {"Hf–N": 5, "Hf–O": 2}, "its_ligands": "It had none of its 1 ligand, and took 1 from other atoms.", "atoms_tried": 5, "largest_move_of_the_rest_Å": 0.5, "doubts": ["Some of these results are doubtful; see the notes after them."], "notes_on_the_results": {"doubts": ["It's magnetic in r²SCAN+rVV10 (1.4 μB over all atoms) but hardly or not at all in rev-vdW-DF2, so that may be r²SCAN's known excess of magnetism."]}}], "from_the_starting_surface": [{"leaves_as": "Hf(g)", "its_unpaired_electrons_in_r²SCAN+rVV10": 2, "energy_eV": {"r²SCAN+rVV10": 8.68, "RPBE": 7.59, "rev-vdW-DF2": 8.72}, "methods_on_the_sign": "they agree", "bonds_cut": {"Hf–N": 5}, "atoms_tried": 1, "largest_move_of_the_rest_Å": 0.16}]}, "the_modified_layer": {"about": "All in r²SCAN+rVV10, as means over each group. For the surface's own atoms, two numbers are the values before and after the modification. Bonds are judged by distance. A back bond joins two of the starting surface's atoms, other than H and terminal groups, and counts as broken once it's 25% longer or another atom has gone into it. ICOHP (more negative for a stronger covalent bond, and not a bond energy) and the bond order ICOBI come from our DFT code's own, still provisional projection, and compare only between bonds of the same elements. Bader's charges are left out where their basins are in doubt. Löwdin's depend on the projection, and show only trends.", "added_atoms": [{"atoms": "3 O, bonded to 2 Hf", "height_over_those_Å": 0.92, "Bader_charge_e": -1.28, "Löwdin_charge_e": -0.67, "O–Hf": {"length_Å": 1.969, "range_Å": [1.91, 2.0], "ICOHP_eV": -6.89, "ICOBI": 0.92}}, {"atoms": "1 O, bonded to 4 Hf", "height_over_those_Å": 0.51, "Bader_charge_e": -1.43, "Löwdin_charge_e": -0.7, "O–Hf": {"length_Å": 2.252, "range_Å": [2.1, 2.43], "ICOHP_eV": -3.59, "ICOBI": 0.44}}], "lowest_and_highest_added_atom_over_the_starting_top_Å": [-0.17, 2.02], "mean_distance_to_the_nearest_like_added_atom_Å": {"O": 3.13}, "the_surface's_atoms": [{"atoms": "5 Hf, bonded to 1 O of the added atoms", "rise_Å": 0.08, "Bader_charge_e": [2.02, 2.06], "change_of_Löwdin_charge_e": 0.1, "back_bonds_an_atom": {"before": 5.2, "kept": 4.2, "lost_in_the_exchange": 1.0}, "kept_back_bonds": {"to": "N", "length_Å": [2.239, 2.239], "ICOHP_eV": [-3.96, -3.98], "ICOBI": [0.553, 0.553]}}, {"atoms": "1 Hf, bonded to 2 O of the added atoms", "rise_Å": 0.2, "Bader_charge_e": [2.04, 2.39], "change_of_Löwdin_charge_e": 0.24, "back_bonds_an_atom": {"before": 5.0, "kept": 4.0, "lost_in_the_exchange": 1.0}, "kept_back_bonds": {"to": "N", "length_Å": [2.233, 2.257], "ICOHP_eV": [-4.1, -3.89], "ICOBI": [0.591, 0.521]}}, {"atoms": "1 lifted Hf, bonded to 3 O of the added atoms", "rise_Å": 2.21, "Bader_charge_e": [2.04, 2.44], "change_of_Löwdin_charge_e": 0.52, "back_bonds_an_atom": {"before": 5.0, "kept": 1.0, "broken": 2.0, "lost_in_the_exchange": 2.0}, "kept_back_bonds": {"to": "N", "length_Å": [2.265, 2.086], "ICOHP_eV": [-3.97, -5.34], "ICOBI": [0.561, 0.889]}}], "broken_back_bonds_in_the_cell": 2, "the_cell's_net_and_summed_absolute_moments_μB": {"after": [0.84, 0.8], "note": "0.8 of that last sum lies on the held atoms at the slab's back, and not in the modified layer."}}, "levels_eV": {"work_function_before_and_after": {"r²SCAN+rVV10": [2.45, 2.95], "RPBE": [2.22, 2.83], "rev-vdW-DF2": [2.84, 3.32]}, "its_change": {"r²SCAN+rVV10": 0.5, "RPBE": 0.61, "rev-vdW-DF2": 0.48}}, "other_structures": {"others_that_r²SCAN+rVV10_relaxed_to_within_0.01_to_0.2_eV_a_cell": 3, "some_with_other_sites_or_bonds (which needn't be the next lowest)": [{"r²SCAN+rVV10_energy_above_this_one_eV_a_cell": 0.56, "added_atoms": "2 O bonded to 2 Hf; 2 O bonded to 5 Hf. Broken bonds of the surface's own: 0."}]}, "structure": {"about": "Relaxed in r²SCAN+rVV10, in Cartesian Å, and without its 32 deepest atoms.", "cell": [[9.03, 0.0, 0.0], [0.0, 9.03, 0.0], [0.0, 0.0, 26.0]], "added": ["O 8.82 4.55 10.86", "O 6.40 2.64 10.86", "O 6.32 6.42 10.76", "O 2.17 4.55 8.68"], "others": ["Hf 6.90 4.54 10.89", "Hf 6.63 2.16 8.95", "Hf 6.83 6.85 8.90", "N 2.25 9.01 8.89", "Hf 0.08 4.42 8.88", "N 6.93 4.51 8.81", "N 6.77 0.00 8.78", "N 0.03 2.26 8.75", "N 0.01 6.80 8.74", "N 4.48 2.08 8.67", "Hf 2.34 2.13 8.67", "Hf 0.05 0.03 8.66", "Hf 2.19 6.82 8.65", "Hf 4.46 8.97 8.64", "N 6.77 2.26 6.62", "N 0.01 4.50 6.60", "N 6.78 6.76 6.59", "Hf 6.73 4.51 6.57", "N 2.27 2.26 6.56", "N 9.02 9.03 6.55", "Hf 2.27 9.00 6.53", "N 2.24 6.74 6.53", "N 4.52 0.01 6.52", "Hf 4.55 2.33 6.52", "N 4.53 4.52 6.51", "Hf 4.54 6.71 6.49", "Hf 9.00 6.72 6.49", "Hf 9.00 2.29 6.48", "Hf 6.75 9.02 6.48", "Hf 2.33 4.51 6.48"]}, "notes_on_the_results": {"doubts": ["It's magnetic in r²SCAN+rVV10 (0.8 μB over all atoms) but hardly or not at all in RPBE, so that may be r²SCAN's known excess of magnetism."]}, "run_times": ["r²SCAN+rVV10 relaxation of the starting surface in our DFT code, with other functionals' single points (64 atoms): 7,246 s on 16 vCPUs (Intel Xeon).", "r²SCAN+rVV10 relaxations of a gas in our DFT code, with other functionals' single points, 8 runs (1 to 4 atoms): 29 to 1,340 s each on 8 vCPUs (AMD EPYC, AMD EPYC 9755, Intel Xeon).", "relaxations with the treatment undone, on the learned potential PET-MAD-S (1.6): 55 s on 32 vCPUs (AMD EPYC 9755).", "r²SCAN+rVV10 relaxations of the surfaces that products leave behind, in our DFT code, with other functionals' single points, 2 runs (63 atoms): 1,274 to 5,747 s each on 32 vCPUs (AMD EPYC).", "basin hopping on the learned potentials PET-MAD-XS and PET-MAD-S (1.6), 2 runs (66 atoms): 507 to 636 s each on 16 vCPUs (AMD EPYC).", "random changes to structures, with no calculation, 2 runs: 7 to 8 s each on 4 vCPUs (Intel Xeon).", "relaxations with a learned potential, and not DFT, 3 runs (66 atoms): 1 to 20 s each on one shared H100.", "r²SCAN+rVV10 relaxations of a coverage's candidates in our DFT code, with other functionals' single points, 2 runs (66 atoms): 4,219 to 11,492 s each on 32 vCPUs (AMD EPYC, Intel Xeon 6975P-C)."]}